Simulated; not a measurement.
{"formula": "CsSiB3O7", "space_group": "Pna2_1", "property": "effective masses", "method": {"name": "r²SCAN without spin–orbit coupling or phonons, as the bare bands' conductivity masses, averaged over each edge's carriers at 300 K", "program": "The DFT code and BoltzTraP2 26.3.1", "known_error": "We have no test on bands as narrow as its holes', whose masses depend strongly on the functional, and whose real carriers often hop as small polarons, while in our tests the electrons' masses of 12 semiconductors were 8% off HSE06's."}, "notes": ["A carrier's mass is the harmonic mean over directions.", "The distance to the next band is the least at one k-point, among the states within 0.1 eV of the edge.", "A density-of-states mass gives the effective density of states at 300 K, and can lie under the conductivity mass where a band isn't parabolic.", "The remaining notes are on the crystal's structure and ground state.", "The gap in r²SCAN is typically 20 to 30% too narrow, by our tests."], "values": {"electron_mass_mₑ": 0.53, "electron_masses_by_direction_mₑ": {"along b": 0.51, "along a": 0.52, "along c": 0.58}, "electron_density_of_states_mass_mₑ": 0.53, "effective_density_of_conduction_states_at_300_K_per_cm3": 9.7e+18, "conduction_bottom_at": "Γ", "distance_to_the_next_conduction_band_eV": 1.25, "hole_mass_mₑ": 6.2, "hole_masses_by_direction_mₑ": {"along b": 5.2, "along c": 5.4, "along a": 9.5}, "hole_density_of_states_mass_mₑ": 4.9, "effective_density_of_valence_states_at_300_K_per_cm3": 2.7e+20, "valence_top_at": "Γ", "distance_to_the_next_valence_band_eV": 0.0}, "structure": {"cell": {"a": 9.286, "b": 10.051, "c": 6.953}, "sites": [["Cs", "4a", 0.0094, 0.181, 0], ["Si", "4a", 0.2347, 0.3874, 0.4859], ["B", "4a", 0.0423, 0.7084, 0.9571], ["B", "4a", 0.1608, 0.5527, 0.1867], ["B", "4a", 0.178, 0.5068, 0.8496], ["O", "4a", 0.0811, 0.6615, 0.151], ["O", "4a", 0.0953, 0.6127, 0.8083], ["O", "4a", 0.1073, 0.8385, 0.9222], ["O", "4a", 0.1133, 0.2777, 0.441], ["O", "4a", 0.2009, 0.5272, 0.3727], ["O", "4a", 0.2073, 0.47, 0.0395], ["O", "4a", 0.2407, 0.4266, 0.7144]], "relaxed_in": "r²SCAN", "starting_structure": "a measured one from the Crystallography Open Database"}, "ground_state": {"method": "r²SCAN", "program": "dft", "energy_above_hull_meV_per_atom": 0, "magnetic_order": "none"}, "run_times": {"this_property": ["r²SCAN single point with band energies, 5 runs (48 atoms, 16 k-points): from 21 s (bands at 24 k-points) to 4.2 min (bands at 320 k-points) on 16 vCPUs (AMD EPYC), summing to 10 min.", "BoltzTraP2, band interpolation and Boltzmann transport (48 atoms, 7 bands, 299 irreducible k-points): 4 s on 4 vCPUs (AMD EPYC).", "Together these used 2.7 vCPU-hours."]}}